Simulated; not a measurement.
{"formula": "HfZr2Ni3PdAs4", "space_group": "Pm", "property": "band gap", "method": {"name": "HSE06, without phonons or spin–orbit coupling, but for the values that name the coupling", "program": "dft", "known_error": "In our tests HSE06 closed several narrow gaps, of up to 0.3 eV, and an optical one of 0.75 eV. A zero can also be false where the real crystal has a lower symmetry."}, "structure": {"cell": {"a": 6.451, "b": 3.827, "c": 7.4, "beta": 90.73}, "sites": [["Hf", "1a", 0, 0, 0], ["Zr", "1b", 0.0566, 0.5, 0.3698], ["Zr", "1b", 0.5568, 0.5, 0.5058], ["Ni", "1a", 0.3845, 0, 0.2417], ["Ni", "1a", 0.8846, 0, 0.6278], ["Ni", "1b", 0.679, 0.5, 0.1274], ["Pd", "1b", 0.1546, 0.5, 0.7535], ["As", "1a", 0.2742, 0, 0.5577], ["As", "1a", 0.7599, 0, 0.3068], ["As", "1b", 0.305, 0.5, 0.069], ["As", "1b", 0.7568, 0.5, 0.8159]], "relaxed_in": "r²SCAN", "starting_structure": "a calculated one from the Open Quantum Materials Database"}, "values": {"band_gap_eV": 0.0, "band_gap_with_spin_orbit_eV": 0.0}, "ground_state": {"method": "r²SCAN", "program": "dft", "energy_above_hull_meV_per_atom": 50, "band_gap_eV": 0.0, "band_gap_with_spin_orbit_eV": 0.0, "magnetic_order": "none"}, "notes_on_the_results": {"notes": ["The valence and conduction bands overlap, by at least 0.62 eV.", "When HSE06 is made self-consistent with spin–orbit coupling, any gap is still under 0.05 eV."]}, "run_times": {"this_property": ["HSE06 single point with band energies (11 atoms, 105 k-points, bands at 14 k-points): 94 s on 16 vCPUs (Intel Xeon).", "HSE06+SOC single point with band energies (11 atoms, 105 k-points, bands at 2 k-points): 8.5 min on 32 vCPUs (Intel Xeon).", "Together these used 4.9 vCPU-hours."]}}